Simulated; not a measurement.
{"formula": "C16H21N3", "space_group": "Cc", "property": "band gap", "method": {"name": "HSE06, without phonons or spin–orbit coupling, but for the values that name the coupling", "program": "dft", "known_error": "In our tests on crystals of molecules or rare-gas atoms, HSE06's gap was 2 to 4.6 eV narrower than our G₀W₀'s and 3.8 narrower than one measured band gap, though 0.3 above one edge of absorption."}, "notes": ["HSE06's band edges were sought on its k-mesh, at points where the ground state's bands lie at or near their edges, and where its own levels pointed to a narrower gap. So a place that symmetry doesn't fix is usually taken from those bands, and is only rough.", "Coordinates of k are in the reciprocal axes of the conventional cell."], "structure": {"cell": {"a": 6.048, "b": 17.366, "c": 13.367, "beta": 99.56}, "sites": [["C", "4a", 0, 0.0341, 0], ["C", "4a", 0.0379, 0.3544, 0.3594], ["C", "4a", 0.0412, 0.0716, 0.6162], ["C", "4a", 0.0519, 0.2097, 0.1537], ["C", "4a", 0.1079, 0.3969, 0.2823], ["C", "4a", 0.1049, 0.0935, 0.4391], ["C", "4a", 0.1035, 0.099, 0.067], ["C", "4a", 0.2241, 0.1682, 0.4767], ["C", "4a", 0.2276, 0.1004, 0.6971], ["C", "4a", 0.2352, 0.0574, 0.3623], ["C", "4a", 0.2804, 0.2238, 0.1773], ["C", "4a", 0.3125, 0.165, 0.8486], ["C", "4a", 0.3358, 0.1082, 0.0876], ["C", "4a", 0.3647, 0.3882, 0.8871], ["C", "4a", 0.4254, 0.1716, 0.1429], ["C", "4a", 0.4513, 0.0804, 0.6998], ["H", "4a", 0.0172, 0.0491, 0.9223], ["H", "4a", 0.1055, 0.3205, 0.6578], ["H", "4a", 0.1542, 0.3368, 0.4262], ["H", "4a", 0.1362, 0.2002, 0.5285], ["H", "4a", 0.1495, 0.0078, 0.3237], ["H", "4a", 0.2334, 0.2052, 0.4115], ["H", "4a", 0.2569, 0.0994, 0.304], ["H", "4a", 0.2839, 0.4105, 0.2858], ["H", "4a", 0.2505, 0.1997, 0.9058], ["H", "4a", 0.2653, 0.3629, 0.9401], ["H", "4a", 0.278, 0.4398, 0.854], ["H", "4a", 0.3449, 0.2739, 0.2209], ["H", "4a", 0.3189, 0.4672, 0.5026], ["H", "4a", 0.3947, 0.1568, 0.5151], ["H", "4a", 0.3679, 0.3469, 0.8258], ["H", "4a", 0.4008, 0.0387, 0.3999], ["H", "4a", 0.4425, 0.0668, 0.0582], ["H", "4a", 0.4157, 0.3823, 0.0993], ["H", "4a", 0.4335, 0.2508, 0.6794], ["H", "4a", 0.4566, 0.474, 0.1524], ["H", "4a", 0.4979, 0.0473, 0.6379], ["N", "4a", 0.111, 0.0393, 0.526], ["N", "4a", 0.1598, 0.1429, 0.77], ["N", "4a", 0.4629, 0.351, 0.5998]], "relaxed_in": "r²SCAN+rVV10", "starting_structure": "a measured one from the Crystallography Open Database"}, "values": {"band_gap_eV": 4.3, "gap_type": "indirect", "valence_top_at": "Γ", "conduction_bottom_at": "zone-boundary point k = (0, 1, 0)", "least_direct_gap_eV": 4.34, "least_direct_gap_at": "near k = (0, 0.64, 0)", "band_gap_with_spin_orbit_eV": 4.3}, "ground_state": {"method": "r²SCAN+rVV10", "program": "dft", "energy_above_hull_meV_per_atom": 152, "band_gap_eV": 3.24, "magnetic_order": "none"}, "notes_on_the_results": {"notes": ["Spin–orbit coupling doesn't change the gap in r²SCAN on this structure, and so is taken not to change HSE06's.", "The remaining notes are on the crystal's structure and ground state.", "Its volume ends 7% smaller than in the measured structure from which it began. The calculation leaves out thermal and zero-point expansion."]}, "run_times": {"this_property": ["HSE06 single point with band energies (80 atoms, 12 k-points, bands at 6 k-points): 56 s on 32 vCPUs (Intel Xeon).", "r²SCAN single point, 2 runs (80 atoms): 18 s (16 k-points) and 28 s (72 k-points) on 16 vCPUs (Intel Xeon).", "r²SCAN single point with band energies, 2 runs (80 atoms, 16 k-points): 36 s (bands at 31 k-points) and 51 s (bands at 52 k-points) on 16 vCPUs (Intel Xeon).", "r²SCAN+SOC single point with band energies (80 atoms, 16 k-points, with a search for the band edges over many further k-points): 7.1 min on 16 vCPUs (Intel Xeon).", "Together these used 3.0 vCPU-hours.", "Of these, the runs added for a study of the band edges with spin–orbit coupling (methods run: r²SCAN, r²SCAN+SOC) used 2.5 vCPU-hours.", "A calculation may also rest on runs that weren't added for it."]}}